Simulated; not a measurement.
{"formula": "Sr3Ir2Ge4", "space_group": "C2/m", "property": "Mössbauer parameters", "of": {"nucleus": "193Ir"}, "method": {"name": "r²SCAN", "program": "dft", "known_error": "These runs use's own PAW data, which differ from the ground state's."}, "notes": ["Spin–orbit coupling is left out, which can move the gradients at and beside Ir. In our tests it moved some heavy elements' by next to nothing, and Bi's in Bi₂Se₃ by over half."], "values": {"sites": {"Ir": {"isomer_shift_mm_per_s": 0.72, "quadrupole_splitting_mm_per_s": -3.71, "Vzz_1e21_V_per_m2": -23.2, "asymmetry": 0.48, "Vzz_axis": "towards a neighbouring Ge"}}}, "structure": {"cell": {"a": 12.059, "b": 4.093, "c": 8.986, "beta": 97.14}, "sites": [["Sr", "2a", 0, 0, 0], ["Sr", "4i", 0.3355, 0, 0.3429], ["Ir", "4i", 0.387, 0, 0.7239], ["Ge", "4i", 0.0581, 0, 0.3769], ["Ge", "4i", 0.2743, 0, 0.9281]], "relaxed_in": "r²SCAN", "starting_structure": "a calculated one from the Alexandria database"}, "ground_state": {"method": "r²SCAN", "program": "dft", "energy_above_hull_meV_per_atom": 76, "magnetic_order": "none"}, "notes_on_the_results": {"notes": ["The parameters are for atoms at rest. Velocities are for the γ ray of 73 keV. The splitting has the sign of eQVzz, for the ground level's tabulated quadrupole moment Q of +751 mb (Stone, IAEA, INDC(NDS)-0833, 2021).", "By Löwdin's projections in the DFT code, Ir's d orbitals hold 8.16 electrons, and dxy + dx²−y² − (dxz + dyz)/2 − dz² is +0.11, with z along the axis of Vzz. These counts move charge from anions to cations, so they compare only between sites with like neighbours, and to about 0.03 electron. A positive imbalance makes Vzz more positive, but uneven p orbitals, which aren't counted, often outweigh it.", "The isomer shift is against Ir metal, from the density at the nucleus by a straight line that is fitted to the measured shifts of 7 sites. So few sites make the known error itself unsure, and five of them are complex ions, which we calculated in salts of our own choice."]}, "run_times": {"this_property": ["r²SCAN single point with electric field gradients (9 atoms, 1,920 k-points): 1.7 min on 16 vCPUs (Intel Xeon).", "r²SCAN single point with electric field gradients on a coarser k-mesh as a check (9 atoms, 960 k-points): 2.9 min on 4 vCPUs (Intel Xeon).", "r²SCAN single point (9 atoms, 432 k-points): 16 s on 16 vCPUs (Intel Xeon).", "Together these used 43 vCPU-minutes."]}}